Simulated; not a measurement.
{"formula": "Po2Se3S", "space_group": "C2/m", "property": "electric field gradients and quadrupole couplings", "method": {"name": "r²SCAN+rVV10", "program": "dft", "known_error": "In our tests on 74 crystals, 83 quadrupole couplings of various elements lay typically 10% from the measured ones, and within 25% four times in five, though small ones can be far off."}, "notes": ["The gradients are for atoms at rest. Vzz is the tensor's principal value of largest size. A coupling is the size of eQVzz/h, for the isotope's tabulated quadrupole moment Q (Stone, IAEA, INDC(NDS)-0833, 2021). A site's number counts its element's sites in the structure's order.", "Spin–orbit coupling is left out, which can move the gradients at and beside Po. In our tests it moved some heavy elements' by next to nothing, and Bi's in Bi₂Se₃ by over half.", "We haven't compared a gradient at Po1 and Po2 with measurement, so the known error doesn't cover it.", "The remaining notes are on the crystal's structure and ground state.", "Nearly all the compounds of Po from which the hull is built are copies of like elements' compounds, so a missing competing phase is likelier than usual.", "The ground state's two gaps alone don't show whether spin–orbit coupling has inverted the bands.", "Without spin–orbit coupling, the gap in r²SCAN+rVV10 of a compound of Pb, Bi or Po can be far wider than the real one, as it is in PbTe and Bi₂Te₃.", "With spin–orbit coupling a gap in r²SCAN+rVV10 is usually too narrow, unless the bands are inverted, so it needn't be nearer the real one than the gap without."], "values": {"sites": {"Po1": {"Vzz_1e21_V_per_m2": -10.0, "asymmetry": 0.19}, "Po2": {"Vzz_1e21_V_per_m2": 10.3, "asymmetry": 0.44}, "Se1": {"Vzz_1e21_V_per_m2": 2.56, "asymmetry": 0.53}, "Se2": {"Vzz_1e21_V_per_m2": 1.63, "asymmetry": 0.02}, "Se3": {"Vzz_1e21_V_per_m2": -2.69, "asymmetry": 0.17}, "S": {"Vzz_1e21_V_per_m2": -2.2, "asymmetry": 0.13, "Vzz_axis": "along c", "isotope": "33S", "quadrupole_coupling_size_MHz": 3.7, "highest_NQR_line_MHz": 1.86}}}, "structure": {"cell": {"a": 17.004, "b": 4.015, "c": 12.714, "beta": 126.51}, "sites": [["Po", "4i", 0.123, 0, 0.3716], ["Po", "4i", 0.3755, 0, 0.1237], ["Se", "4i", 0.065, 0, 0.6799], ["Se", "4i", 0.1864, 0, 0.0732], ["Se", "4i", 0.3173, 0, 0.4331], ["S", "4i", 0.4388, 0, 0.8128]], "relaxed_in": "r²SCAN+rVV10", "starting_structure": "a guess, made by putting other elements into another crystal's structure, with its cell estimated from like compounds, by learned potentials and a fit to DFT's volumes"}, "ground_state": {"method": "r²SCAN+rVV10", "program": "dft", "energy_above_hull_meV_per_atom": 0, "magnetic_order": "none"}, "notes_on_the_results": {"notes": ["By Löwdin's projections, S's p orbital along the axis of Vzz holds 1.58 electrons, and the two across it 1.50 each on average. These counts move charge from anions to cations, so they compare only between sites with like neighbours, and to about 0.03 electron. In our tests an imbalance of under 0.2 electron followed the gradient poorly."]}, "run_times": {"this_property": ["r²SCAN+rVV10 single point with electric field gradients (12 atoms, 120 k-points): 18 s on 16 vCPUs (Intel Xeon).", "r²SCAN+rVV10 single point (12 atoms, 120 k-points): 32 s on 16 vCPUs (Intel Xeon).", "Together these used 13 vCPU-minutes."]}}